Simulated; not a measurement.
{"formula": "YMg2Pt2", "space_group": "I4/mmm", "property": "plasma frequency and Fermi velocity", "method": {"name": "r²SCAN", "program": "The DFT code and BoltzTraP2 26.3.1", "known_error": "In our tests on 28 metals, its plasma frequencies missed the measured ones by 13% in the median and were mostly too high, most of all in the magnets Fe and FeSn, at 1.7 and 2.6 times the measured."}, "notes": ["BoltzTraP2 interpolated the bands from 210 irreducible k-points. The sums over the Fermi surface are at 300 K, without spin–orbit coupling. The plasma frequency is Drude's, unscreened. All electrons are taken to have one mean free path λ, which isn't calculated. Correlations that make electrons heavier are left out."], "structure": {"cell": {"a": 3.991, "c": 12.442}, "sites": [["Y", "2a", 0, 0, 0], ["Mg", "4d", 0, 0.5, 0.25], ["Pt", "4e", 0, 0, 0.3928]], "relaxed_in": "r²SCAN", "starting_structure": "a calculated one from the Alexandria database"}, "values": {"plasma_frequency_eV": 5.35, "rms_fermi_velocity_1e5_m_per_s": 6.89, "resistivity_times_mean_free_path_1e-16_ohm_m2": 12.7, "lowest_plasma_frequency_eV": 5.01, "highest_plasma_frequency_eV": 5.97, "resistivity_times_mean_free_path_along_best_axis_1e-16_ohm_m2": 11.5, "resistivity_times_mean_free_path_along_worst_axis_1e-16_ohm_m2": 13.5}, "ground_state": {"method": "r²SCAN", "program": "dft", "energy_above_hull_meV_per_atom": 53, "magnetic_order": "none"}, "notes_on_the_results": {"notes": ["The plasma frequency is 5.01 eV in the ab plane and 5.97 along c, with a root mean square of 5.35. On their own k-mesh, these sums have 0.46 states per eV and atom at the Fermi level.", "The resistivity times λ is 13.5 × 10⁻¹⁶ Ω m² in the ab plane and 11.5 along c, with a harmonic mean of 12.7."]}, "run_times": {"this_property": ["r²SCAN single point with band energies, 3 runs (5 atoms, 512 k-points): from 8 s (bands at 210 k-points) to 10 s (bands at 320 k-points) on 4 vCPUs, summing to 28 s.", "BoltzTraP2, band interpolation and Boltzmann transport, 2 runs (5 atoms, 5 bands): 8 s (210 irreducible k-points) and 10 s (87 irreducible k-points) on 4 vCPUs (AMD EPYC).", "Together these used 3.1 vCPU-minutes."]}}